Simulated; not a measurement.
{"formula": "ScNi4P2", "space_group": "P4_2/mnm", "property": "orbital make-up of the electronic states", "method": {"name": "r²SCAN, with Löwdin's projections of the states", "program": "our DFT code", "known_error": "In our tests on 61 crystals, our DFT code and VASP agreed within 0.05 eV on a centre and 1 point on a share nine times in ten, but another choice of orbitals often changes a share by 10 to 60% of itself, and typically moves a centre by 0.1 eV, or by 0.3 for an early metal's d and 0.7 for a metal's p."}, "notes": ["Our DFT code projects the states on free atoms' orbitals, made orthogonal by Löwdin's method, and our own script averages over energy, so counts and shares are approximate.", "A shell's centre is the mean energy of the middle 80% of its filled states, over all its element's atoms, and its marks are the means around their 10% and 90% points. Its count includes its share of the bonds, so a formally empty shell has one too.", "Energies are from the Fermi level, and states are counted down to −12 eV, or −17 for Sc 3d and P 3p. A shell may have gaps between its marks, so its centre is a mean and needn't be a level. Weight in a distant band can pull a mark far out, and the centre too.", "Densities of states are of both spins, and are converged to about 5%, except beside narrow peaks and in dips. Those at the Fermi level are averaged over about 0.1 eV, so beside a steep edge they take in its tail.", "The rest of the states lies in shells that aren't named, such as most elements' outer s, or in no orbital, as between the atoms. Most metals' empty p shells aren't projected on, so their neighbours' counts and shares take in part of that weight.", "The d shell of Sc is wide enough to take in part of the neighbours' states, so its weight in the filled states and at the Fermi level can be too high."], "structure": {"cell": {"a": 6.916, "c": 3.517}, "sites": [["Sc", "2a", 0, 0, 0], ["Ni", "8i", 0.1678, 0.5816, 0], ["P", "4f", 0.2791, 0.2791, 0]], "relaxed_in": "r²SCAN", "starting_structure": "a calculated one, made by putting other elements into a structure from the Materials Project or the Crystallography Open Database and relaxing it with the learned potential PET-OMat"}, "values": {"filled_shells": {"Sc 3d": {"electrons_per_atom": 2.0, "centre_eV": -2.89, "lower_mark_eV": -8.2, "upper_mark_eV": -0.4}, "Ni 3d": {"electrons_per_atom": 8.8, "centre_eV": -2.34, "lower_mark_eV": -4.4, "upper_mark_eV": -0.8}, "P 3p": {"electrons_per_atom": 3.9, "centre_eV": -5.34, "lower_mark_eV": -7.3, "upper_mark_eV": -1.8}}, "states_at_the_fermi_level_per_eV_per_atom": 0.68, "mean_states_per_eV_per_atom_in_ranges_from_the_fermi_level": {"−1.5 to 0 eV": 1.08, "−0.3 to 0 eV": 0.62, "0 to 0.3 eV": 0.72, "0 to 1.5 eV": 0.43}, "shares_at_the_fermi_level_percent": {"Ni 3d": 64, "P 3p": 15, "Sc 3d": 15, "the rest": 5}, "states_at_the_fermi_level_per_eV_per_atom_of_its_element": {"Sc 3d": 0.7, "Ni 3d": 0.76, "P 3p": 0.37}}, "ground_state": {"method": "r²SCAN", "program": "our DFT code", "energy_above_hull_meV_per_atom": 0, "magnetic_order": "none"}, "notes_on_the_results": {"notes": ["Within 1.5 eV of the Fermi level the density of states, per eV and atom and averaged over about 0.1 eV, is highest (1.89) at −1.20 eV. Within 1.5 eV of the Fermi level it is lowest (0.25) at the upper end of that range."]}, "run_times": {"this_property": ["Our DFT code, r²SCAN single point with density of states (14 atoms, 250 k-points, 1,900-point k-mesh for the density of states): 24 s on 16 vCPUs (AMD EPYC)."]}}